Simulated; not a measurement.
{"series": "the passivants of one N vacancy (at N11, a vacancy of N) in a stack of Al₂O₃ on GaN(0001), by the passivant", "what_changes": "the passivant", "about": "These values are gathered from the members' own records, and the series may have further members that aren't given here. A pair of members is compared in the methods that have both. The methods disagree on it if two put it in opposite orders, each by more than any stated margin, and it's otherwise too close to tell if one is within that margin. Signs are counted likewise. A percentage is null where the mean size is within the margin. Agreement between methods doesn't show that they're right.", "quantities": [{"quantity": "the binding energy against the free atoms or radicals, in eV, with the Fermi level at mid-gap in GaN", "methods_and_checks": ["Plane-wave PAW DFT, with waves that fade out about a cutoff of 510 eV and end at 561, the one k-point (¼, ¼, ¼) and 0.01 eV of Gaussian smearing. The meta-GGA r²SCAN and the screened hybrid HSE06 each relaxed all the atoms, at a fixed lattice. The learned potential PET-MAD proposed the forms. Each defect is in its lowest held charge, and a group such as OH is whole unless a note says otherwise. A layer's band edges are calculated apart, in the same functional on a k-mesh, and lined up by the potential at its inner atoms. They are the bulk material's, and lack a thin layer's confinement, though a monolayer's are those of the lone sheet. A crystal's have r²SCAN's shift from spin–orbit coupling, which nothing else has, and a glass's lie in the tails of its bands. Against 10 measured activation energies of H₂'s reaction with dangling bonds and of the H's loss, with zero-point terms, HSE06 was 0.35 eV off on average (16% of their size). That missed our marks, but beat predicting no change between like cases. The others' mean misses were: HISS 0.36 eV (17%), r²SCAN 0.39 eV (18%). At the Si and Ge of a channel, its barriers counted from H₂ in the gas were on average 0.33 eV too low (21%), and its energies to free an H atom 0.48 eV too high (18%). Some of the measured barriers count from H₂ dissolved in the oxide, which could move that first error by 0.1 eV (6%) either way. Those are all in Si, SiGe, SiC or SiO₂, and no other material's, passivant's or step's energy was checked. r²SCAN's anharmonic X–H stretches were on average 2.6% from 12 measured ones, some of them on free surfaces. That failed our check, as it did no better between like cases than predicting no change. Against 10 measured levels of dangling bonds at Si and SiC under SiO₂, HSE06 was 0.58 eV off on average (28% of the gap). That failed our check, as it did no better between like cases than predicting no change. On Si its +1/0 levels were on average 0.31 eV too low (28%), and its 0/−1 levels 0.13 eV too high (12%). On SiC those of a C adatom over a second-layer C, which may not be the measured centre, were 2.01 eV too high (62%). On the hollow site, which was tried afterwards, its +1/0 level was 0.43 eV too low (13%), and its 0/−1 level 0.92 eV too high (28%). Against 46 measured levels of main-group defects in bulk crystals, placed in the middle of such stacks' channels, HSE06 gave a value for 43, and was 0.13 eV off on average (7% of the gap). That missed our marks, but beat predicting no change between like cases. Against 24 measured levels of transition metals placed likewise, HSE06 was 0.18 eV off on average (13% of the gap). That passed our check. Against 9 measured levels in insulators, which are less surely assigned, HSE06 gave a value for 7, and was 0.54 eV off on average (8% of the insulator's calculated gap), mostly too low. That missed our marks, but beat predicting no change between like cases. Against 36 measured valence offsets at insulators, HSE06 was 0.73 eV off on average (36% of their size), mostly too low. That missed our marks, but beat predicting no change between like cases. HSE06's isotropic hyperfine couplings were a median of 22% from 9 measured ones. That missed our marks, but beat predicting no change between like cases. For Al₂O₃ on GaN(0001), the HSE06 barrier for holes from GaN into amorphous Al₂O₃, at its (0001) face, is 0.65 eV (60%) under the median of 5 laboratories' measurements, which span 1.4 eV. For Al₂O₃ on GaN(0001), the HSE06 barrier for holes from GaN into amorphous Al₂O₃, at its (000-1) face, is 0.56 eV (28%) under one laboratory's measurement. For Al₂O₃ on GaN(0001), the HSE06 barrier for electrons from GaN into amorphous Al₂O₃, at its (0001) face, is 0.40 eV (18%) under one laboratory's measurement. On Al₂O₃ on GaN(0001): The disorder of so small a cell leaves a built-in field of about 0.9 V/nm in the film, in HSE06, which shifts its levels with depth. The Al₂O₃ has partly ordered, following the crystal, with its O in five planes, so it is no true glass, though its band edges are taken as the glass's."], "members": [{"member": "2 F", "note": "At mid-gap HSE06 has the charge +1 when bare, and +1 with the passivant. With the passivant: In HSE06 these atoms have left their sites in the clean stack, by up to 1.6 Å: in charge +1, Al257. The energies and levels of such a charge include that rearrangement.", "HSE06": 8.76, "HISS": 9.21, "r²SCAN": 9.42}, {"member": "2 H", "note": "At mid-gap HSE06 has the charge +1 when bare, and +3 with the passivant. In HSE06's charge +5 the passivant has left the vacancy's neighbours, and bonds only to O285 and N10. The stack's own O285 lies within 1.2 Å of the vacant site, so that charge's energies and levels aren't those of an open vacancy. In HSE06's charge +4 the passivant has left the vacancy's neighbours, and bonds only to O285 and N10. The stack's own O285 lies within 1.2 Å of the vacant site, so that charge's energies and levels aren't those of an open vacancy. This site's other passivants may count from the higher form, so their energies needn't compare with these. Bare: In HSE06's charge +3 a neighbouring O has moved into the vacant site and left its own, which makes another defect. So a level between such a charge and another joins two different defects. Bare: In HSE06 these atoms have left their sites in the clean stack, by up to 2.8 Å: in charge +3, O219. The energies and levels of such a charge include that rearrangement. Bare: In HSE06's charge +3 the stack has rebonded well beyond the defect, and an atom over 5 Å away has moved by over 1 Å. Its energy and levels include that rearrangement. Bare: In HSE06 the far atoms' potential fits the model of charge +3 poorly, so its correction is less sure. With the passivant: In HSE06's charge +5 and +4 a neighbouring O has moved into the vacant site and left its own, which makes another defect. So a level between such a charge and another joins two different defects. With the passivant: In HSE06 these atoms have left their sites in the clean stack, by up to 2.9 Å: in charge +5 and +4, O219. The energies and levels of such a charge include that rearrangement. With the passivant: In HSE06 the far atoms' potential fits the model of charge +5 poorly, so its correction is less sure. ", "HSE06": 4.94, "HISS": 5.21, "r²SCAN": 4.69}, {"member": "F", "note": "At mid-gap HSE06 has the charge +1 when bare, and +2 with the passivant. ", "HSE06": 5.36, "HISS": 5.62, "r²SCAN": 5.49}, {"member": "H", "note": "At mid-gap HSE06 has the charge +1 when bare, and +2 with the passivant. In HSE06's charge +4 the passivant has left the vacancy's neighbours, and bonds only to O219. That charge's energies and levels are those of the open vacancy with the passivant beside it. In HSE06's charge +3 the passivant has left the vacancy's neighbours, and bonds only to O219. That charge's energies and levels are those of the open vacancy with the passivant beside it. In HSE06's charge +2 the passivant has left the vacancy's neighbours, and bonds only to O219. That charge's energies and levels are those of the open vacancy with the passivant beside it. In HSE06's charge +1 the passivant has left the vacancy's neighbours, and bonds only to O219. That charge's energies and levels are those of the open vacancy with the passivant beside it. This site's other passivants may count from the higher form, so their energies needn't compare with these. ", "HSE06": 2.75, "HISS": 2.72, "r²SCAN": 2.58}, {"member": "O", "note": "At mid-gap HSE06 has the charge +1 when bare, and +1 with the passivant. ", "HSE06": 7.58, "HISS": 7.86, "r²SCAN": 7.9}], "agreement": {"margin": 0.05, "all methods": {"on_each_member's_sign": {"agree": 5, "disagree": 0}, "on_each_pair's_order": {"agree": 10, "disagree": 0}}, "HISS against HSE06": {"on_each_member's_sign": {"agree": 5, "disagree": 0}, "on_each_pair's_order": {"agree": 10, "disagree": 0}, "mean_difference": 0.246, "mean_absolute_difference_as_percent_of_the_mean_size": 4.4, "mean_absolute_difference_in_changes_between_members_as_percent_of_their_mean_size": 6.7}, "r²SCAN against HSE06": {"on_each_member's_sign": {"agree": 5, "disagree": 0}, "on_each_pair's_order": {"agree": 10, "disagree": 0}, "mean_difference": 0.138, "mean_absolute_difference_as_percent_of_the_mean_size": 5.2, "mean_absolute_difference_in_changes_between_members_as_percent_of_their_mean_size": 15.8}}}, {"quantity": "the energy that passivation takes up, in eV, with atoms exchanged with their elements and the Fermi level at mid-gap in GaN"}, {"quantity": "the level +4/+3 with the passivant, in eV over the valence edge of GaN", "methods_and_checks": ["Plane-wave PAW DFT, with waves that fade out about a cutoff of 510 eV and end at 561, the one k-point (¼, ¼, ¼) and 0.01 eV of Gaussian smearing. The meta-GGA r²SCAN and the screened hybrid HSE06 each relaxed all the atoms, at a fixed lattice. The learned potential PET-MAD proposed the forms. Each defect is in its lowest held charge, and a group such as OH is whole unless a note says otherwise. A layer's band edges are calculated apart, in the same functional on a k-mesh, and lined up by the potential at its inner atoms. They are the bulk material's, and lack a thin layer's confinement, though a monolayer's are those of the lone sheet. A crystal's have r²SCAN's shift from spin–orbit coupling, which nothing else has, and a glass's lie in the tails of its bands. Against 10 measured activation energies of H₂'s reaction with dangling bonds and of the H's loss, with zero-point terms, HSE06 was 0.35 eV off on average (16% of their size). That missed our marks, but beat predicting no change between like cases. The others' mean misses were: HISS 0.36 eV (17%), r²SCAN 0.39 eV (18%). At the Si and Ge of a channel, its barriers counted from H₂ in the gas were on average 0.33 eV too low (21%), and its energies to free an H atom 0.48 eV too high (18%). Some of the measured barriers count from H₂ dissolved in the oxide, which could move that first error by 0.1 eV (6%) either way. Those are all in Si, SiGe, SiC or SiO₂, and no other material's, passivant's or step's energy was checked. r²SCAN's anharmonic X–H stretches were on average 2.6% from 12 measured ones, some of them on free surfaces. That failed our check, as it did no better between like cases than predicting no change. Against 10 measured levels of dangling bonds at Si and SiC under SiO₂, HSE06 was 0.58 eV off on average (28% of the gap). That failed our check, as it did no better between like cases than predicting no change. On Si its +1/0 levels were on average 0.31 eV too low (28%), and its 0/−1 levels 0.13 eV too high (12%). On SiC those of a C adatom over a second-layer C, which may not be the measured centre, were 2.01 eV too high (62%). On the hollow site, which was tried afterwards, its +1/0 level was 0.43 eV too low (13%), and its 0/−1 level 0.92 eV too high (28%). Against 46 measured levels of main-group defects in bulk crystals, placed in the middle of such stacks' channels, HSE06 gave a value for 43, and was 0.13 eV off on average (7% of the gap). That missed our marks, but beat predicting no change between like cases. Against 24 measured levels of transition metals placed likewise, HSE06 was 0.18 eV off on average (13% of the gap). That passed our check. Against 9 measured levels in insulators, which are less surely assigned, HSE06 gave a value for 7, and was 0.54 eV off on average (8% of the insulator's calculated gap), mostly too low. That missed our marks, but beat predicting no change between like cases. Against 36 measured valence offsets at insulators, HSE06 was 0.73 eV off on average (36% of their size), mostly too low. That missed our marks, but beat predicting no change between like cases. HSE06's isotropic hyperfine couplings were a median of 22% from 9 measured ones. That missed our marks, but beat predicting no change between like cases. For Al₂O₃ on GaN(0001), the HSE06 barrier for holes from GaN into amorphous Al₂O₃, at its (0001) face, is 0.65 eV (60%) under the median of 5 laboratories' measurements, which span 1.4 eV. For Al₂O₃ on GaN(0001), the HSE06 barrier for holes from GaN into amorphous Al₂O₃, at its (000-1) face, is 0.56 eV (28%) under one laboratory's measurement. For Al₂O₃ on GaN(0001), the HSE06 barrier for electrons from GaN into amorphous Al₂O₃, at its (0001) face, is 0.40 eV (18%) under one laboratory's measurement. On Al₂O₃ on GaN(0001): The disorder of so small a cell leaves a built-in field of about 0.9 V/nm in the film, in HSE06, which shifts its levels with depth. The Al₂O₃ has partly ordered, following the crystal, with its O in five planes, so it is no true glass, though its band edges are taken as the glass's."], "members": [{"member": "2 H", "note": "In HSE06 these two charges are never the lowest together. In HSE06's charge +5 the passivant has left the vacancy's neighbours, and bonds only to O285 and N10. The stack's own O285 lies within 1.2 Å of the vacant site, so that charge's energies and levels aren't those of an open vacancy. In HSE06's charge +4 the passivant has left the vacancy's neighbours, and bonds only to O285 and N10. The stack's own O285 lies within 1.2 Å of the vacant site, so that charge's energies and levels aren't those of an open vacancy. This site's other passivants may count from the higher form, so their energies needn't compare with these. Bare: In HSE06's charge +3 a neighbouring O has moved into the vacant site and left its own, which makes another defect. So a level between such a charge and another joins two different defects. Bare: In HSE06 these atoms have left their sites in the clean stack, by up to 2.8 Å: in charge +3, O219. The energies and levels of such a charge include that rearrangement. Bare: In HSE06's charge +3 the stack has rebonded well beyond the defect, and an atom over 5 Å away has moved by over 1 Å. Its energy and levels include that rearrangement. Bare: In HSE06 the far atoms' potential fits the model of charge +3 poorly, so its correction is less sure. With the passivant: In HSE06's charge +5 and +4 a neighbouring O has moved into the vacant site and left its own, which makes another defect. So a level between such a charge and another joins two different defects. With the passivant: In HSE06 these atoms have left their sites in the clean stack, by up to 2.9 Å: in charge +5 and +4, O219. The energies and levels of such a charge include that rearrangement. With the passivant: In HSE06 the far atoms' potential fits the model of charge +5 poorly, so its correction is less sure. "}, {"member": "H", "note": "In HSE06 these two charges are never the lowest together. In HSE06's charge +4 the passivant has left the vacancy's neighbours, and bonds only to O219. That charge's energies and levels are those of the open vacancy with the passivant beside it. In HSE06's charge +3 the passivant has left the vacancy's neighbours, and bonds only to O219. That charge's energies and levels are those of the open vacancy with the passivant beside it. In HSE06's charge +2 the passivant has left the vacancy's neighbours, and bonds only to O219. That charge's energies and levels are those of the open vacancy with the passivant beside it. In HSE06's charge +1 the passivant has left the vacancy's neighbours, and bonds only to O219. That charge's energies and levels are those of the open vacancy with the passivant beside it. This site's other passivants may count from the higher form, so their energies needn't compare with these. ", "HSE06": 0.71, "HISS": 1.1, "TASK": 0.2, "r²SCAN": 0.1}]}, {"quantity": "the level +3/+2 with the passivant, in eV over the valence edge of GaN", "methods_and_checks": ["Plane-wave PAW DFT, with waves that fade out about a cutoff of 510 eV and end at 561, the one k-point (¼, ¼, ¼) and 0.01 eV of Gaussian smearing. The meta-GGA r²SCAN and the screened hybrid HSE06 each relaxed all the atoms, at a fixed lattice. The learned potential PET-MAD proposed the forms. Each defect is in its lowest held charge, and a group such as OH is whole unless a note says otherwise. A layer's band edges are calculated apart, in the same functional on a k-mesh, and lined up by the potential at its inner atoms. They are the bulk material's, and lack a thin layer's confinement, though a monolayer's are those of the lone sheet. A crystal's have r²SCAN's shift from spin–orbit coupling, which nothing else has, and a glass's lie in the tails of its bands. Against 10 measured activation energies of H₂'s reaction with dangling bonds and of the H's loss, with zero-point terms, HSE06 was 0.35 eV off on average (16% of their size). That missed our marks, but beat predicting no change between like cases. The others' mean misses were: HISS 0.36 eV (17%), r²SCAN 0.39 eV (18%). At the Si and Ge of a channel, its barriers counted from H₂ in the gas were on average 0.33 eV too low (21%), and its energies to free an H atom 0.48 eV too high (18%). Some of the measured barriers count from H₂ dissolved in the oxide, which could move that first error by 0.1 eV (6%) either way. Those are all in Si, SiGe, SiC or SiO₂, and no other material's, passivant's or step's energy was checked. r²SCAN's anharmonic X–H stretches were on average 2.6% from 12 measured ones, some of them on free surfaces. That failed our check, as it did no better between like cases than predicting no change. Against 10 measured levels of dangling bonds at Si and SiC under SiO₂, HSE06 was 0.58 eV off on average (28% of the gap). That failed our check, as it did no better between like cases than predicting no change. On Si its +1/0 levels were on average 0.31 eV too low (28%), and its 0/−1 levels 0.13 eV too high (12%). On SiC those of a C adatom over a second-layer C, which may not be the measured centre, were 2.01 eV too high (62%). On the hollow site, which was tried afterwards, its +1/0 level was 0.43 eV too low (13%), and its 0/−1 level 0.92 eV too high (28%). Against 46 measured levels of main-group defects in bulk crystals, placed in the middle of such stacks' channels, HSE06 gave a value for 43, and was 0.13 eV off on average (7% of the gap). That missed our marks, but beat predicting no change between like cases. Against 24 measured levels of transition metals placed likewise, HSE06 was 0.18 eV off on average (13% of the gap). That passed our check. Against 9 measured levels in insulators, which are less surely assigned, HSE06 gave a value for 7, and was 0.54 eV off on average (8% of the insulator's calculated gap), mostly too low. That missed our marks, but beat predicting no change between like cases. Against 36 measured valence offsets at insulators, HSE06 was 0.73 eV off on average (36% of their size), mostly too low. That missed our marks, but beat predicting no change between like cases. HSE06's isotropic hyperfine couplings were a median of 22% from 9 measured ones. That missed our marks, but beat predicting no change between like cases. For Al₂O₃ on GaN(0001), the HSE06 barrier for holes from GaN into amorphous Al₂O₃, at its (0001) face, is 0.65 eV (60%) under the median of 5 laboratories' measurements, which span 1.4 eV. For Al₂O₃ on GaN(0001), the HSE06 barrier for holes from GaN into amorphous Al₂O₃, at its (000-1) face, is 0.56 eV (28%) under one laboratory's measurement. For Al₂O₃ on GaN(0001), the HSE06 barrier for electrons from GaN into amorphous Al₂O₃, at its (0001) face, is 0.40 eV (18%) under one laboratory's measurement. On Al₂O₃ on GaN(0001): The disorder of so small a cell leaves a built-in field of about 0.9 V/nm in the film, in HSE06, which shifts its levels with depth. The Al₂O₃ has partly ordered, following the crystal, with its O in five planes, so it is no true glass, though its band edges are taken as the glass's."], "members": [{"member": "2 H", "note": "In HSE06 these two charges are never the lowest together. In HSE06's charge +5 the passivant has left the vacancy's neighbours, and bonds only to O285 and N10. The stack's own O285 lies within 1.2 Å of the vacant site, so that charge's energies and levels aren't those of an open vacancy. In HSE06's charge +4 the passivant has left the vacancy's neighbours, and bonds only to O285 and N10. The stack's own O285 lies within 1.2 Å of the vacant site, so that charge's energies and levels aren't those of an open vacancy. This site's other passivants may count from the higher form, so their energies needn't compare with these. Bare: In HSE06's charge +3 a neighbouring O has moved into the vacant site and left its own, which makes another defect. So a level between such a charge and another joins two different defects. Bare: In HSE06 these atoms have left their sites in the clean stack, by up to 2.8 Å: in charge +3, O219. The energies and levels of such a charge include that rearrangement. Bare: In HSE06's charge +3 the stack has rebonded well beyond the defect, and an atom over 5 Å away has moved by over 1 Å. Its energy and levels include that rearrangement. Bare: In HSE06 the far atoms' potential fits the model of charge +3 poorly, so its correction is less sure. With the passivant: In HSE06's charge +5 and +4 a neighbouring O has moved into the vacant site and left its own, which makes another defect. So a level between such a charge and another joins two different defects. With the passivant: In HSE06 these atoms have left their sites in the clean stack, by up to 2.9 Å: in charge +5 and +4, O219. The energies and levels of such a charge include that rearrangement. With the passivant: In HSE06 the far atoms' potential fits the model of charge +5 poorly, so its correction is less sure. ", "HSE06": 2.48, "HISS": 2.91, "TASK": 2.08, "r²SCAN": 2.27}, {"member": "H", "note": "In HSE06 these two charges are never the lowest together. In HSE06's charge +4 the passivant has left the vacancy's neighbours, and bonds only to O219. That charge's energies and levels are those of the open vacancy with the passivant beside it. In HSE06's charge +3 the passivant has left the vacancy's neighbours, and bonds only to O219. That charge's energies and levels are those of the open vacancy with the passivant beside it. In HSE06's charge +2 the passivant has left the vacancy's neighbours, and bonds only to O219. That charge's energies and levels are those of the open vacancy with the passivant beside it. In HSE06's charge +1 the passivant has left the vacancy's neighbours, and bonds only to O219. That charge's energies and levels are those of the open vacancy with the passivant beside it. This site's other passivants may count from the higher form, so their energies needn't compare with these. ", "HSE06": 0.6, "HISS": 1.02, "TASK": 0.02, "r²SCAN": 0.04}], "agreement": {"margin": 0.05, "HISS against HSE06": {"on_each_member's_sign": {"agree": 2, "disagree": 0}, "on_each_pair's_order": {"agree": 1, "disagree": 0}, "mean_difference": 0.425, "mean_absolute_difference_as_percent_of_the_mean_size": 27.6, "mean_absolute_difference_in_changes_between_members_as_percent_of_their_mean_size": 0.5}, "TASK against HSE06": {"on_each_member's_sign": {"agree": 1, "disagree": 0, "too_close_to_tell": 1}, "on_each_pair's_order": {"agree": 1, "disagree": 0}, "mean_difference": -0.49, "mean_absolute_difference_as_percent_of_the_mean_size": 31.8, "mean_absolute_difference_in_changes_between_members_as_percent_of_their_mean_size": 9.6}, "r²SCAN against HSE06": {"on_each_member's_sign": {"agree": 1, "disagree": 0, "too_close_to_tell": 1}, "on_each_pair's_order": {"agree": 1, "disagree": 0}, "mean_difference": -0.385, "mean_absolute_difference_as_percent_of_the_mean_size": 25.0, "mean_absolute_difference_in_changes_between_members_as_percent_of_their_mean_size": 18.6}}}, {"quantity": "the level +2/+1 with the passivant, in eV over the valence edge of GaN", "methods_and_checks": ["Plane-wave PAW DFT, with waves that fade out about a cutoff of 510 eV and end at 561, the one k-point (¼, ¼, ¼) and 0.01 eV of Gaussian smearing. The meta-GGA r²SCAN and the screened hybrid HSE06 each relaxed all the atoms, at a fixed lattice. The learned potential PET-MAD proposed the forms. Each defect is in its lowest held charge, and a group such as OH is whole unless a note says otherwise. A layer's band edges are calculated apart, in the same functional on a k-mesh, and lined up by the potential at its inner atoms. They are the bulk material's, and lack a thin layer's confinement, though a monolayer's are those of the lone sheet. A crystal's have r²SCAN's shift from spin–orbit coupling, which nothing else has, and a glass's lie in the tails of its bands. Against 10 measured activation energies of H₂'s reaction with dangling bonds and of the H's loss, with zero-point terms, HSE06 was 0.35 eV off on average (16% of their size). That missed our marks, but beat predicting no change between like cases. The others' mean misses were: HISS 0.36 eV (17%), r²SCAN 0.39 eV (18%). At the Si and Ge of a channel, its barriers counted from H₂ in the gas were on average 0.33 eV too low (21%), and its energies to free an H atom 0.48 eV too high (18%). Some of the measured barriers count from H₂ dissolved in the oxide, which could move that first error by 0.1 eV (6%) either way. Those are all in Si, SiGe, SiC or SiO₂, and no other material's, passivant's or step's energy was checked. r²SCAN's anharmonic X–H stretches were on average 2.6% from 12 measured ones, some of them on free surfaces. That failed our check, as it did no better between like cases than predicting no change. Against 10 measured levels of dangling bonds at Si and SiC under SiO₂, HSE06 was 0.58 eV off on average (28% of the gap). That failed our check, as it did no better between like cases than predicting no change. On Si its +1/0 levels were on average 0.31 eV too low (28%), and its 0/−1 levels 0.13 eV too high (12%). On SiC those of a C adatom over a second-layer C, which may not be the measured centre, were 2.01 eV too high (62%). On the hollow site, which was tried afterwards, its +1/0 level was 0.43 eV too low (13%), and its 0/−1 level 0.92 eV too high (28%). Against 46 measured levels of main-group defects in bulk crystals, placed in the middle of such stacks' channels, HSE06 gave a value for 43, and was 0.13 eV off on average (7% of the gap). That missed our marks, but beat predicting no change between like cases. Against 24 measured levels of transition metals placed likewise, HSE06 was 0.18 eV off on average (13% of the gap). That passed our check. Against 9 measured levels in insulators, which are less surely assigned, HSE06 gave a value for 7, and was 0.54 eV off on average (8% of the insulator's calculated gap), mostly too low. That missed our marks, but beat predicting no change between like cases. Against 36 measured valence offsets at insulators, HSE06 was 0.73 eV off on average (36% of their size), mostly too low. That missed our marks, but beat predicting no change between like cases. HSE06's isotropic hyperfine couplings were a median of 22% from 9 measured ones. That missed our marks, but beat predicting no change between like cases. For Al₂O₃ on GaN(0001), the HSE06 barrier for holes from GaN into amorphous Al₂O₃, at its (0001) face, is 0.65 eV (60%) under the median of 5 laboratories' measurements, which span 1.4 eV. For Al₂O₃ on GaN(0001), the HSE06 barrier for holes from GaN into amorphous Al₂O₃, at its (000-1) face, is 0.56 eV (28%) under one laboratory's measurement. For Al₂O₃ on GaN(0001), the HSE06 barrier for electrons from GaN into amorphous Al₂O₃, at its (0001) face, is 0.40 eV (18%) under one laboratory's measurement. On Al₂O₃ on GaN(0001): The disorder of so small a cell leaves a built-in field of about 0.9 V/nm in the film, in HSE06, which shifts its levels with depth. The Al₂O₃ has partly ordered, following the crystal, with its O in five planes, so it is no true glass, though its band edges are taken as the glass's."], "members": [{"member": "2 H", "note": "In HSE06 these two charges are never the lowest together. In HSE06's charge +5 the passivant has left the vacancy's neighbours, and bonds only to O285 and N10. The stack's own O285 lies within 1.2 Å of the vacant site, so that charge's energies and levels aren't those of an open vacancy. In HSE06's charge +4 the passivant has left the vacancy's neighbours, and bonds only to O285 and N10. The stack's own O285 lies within 1.2 Å of the vacant site, so that charge's energies and levels aren't those of an open vacancy. This site's other passivants may count from the higher form, so their energies needn't compare with these. Bare: In HSE06's charge +3 a neighbouring O has moved into the vacant site and left its own, which makes another defect. So a level between such a charge and another joins two different defects. Bare: In HSE06 these atoms have left their sites in the clean stack, by up to 2.8 Å: in charge +3, O219. The energies and levels of such a charge include that rearrangement. Bare: In HSE06's charge +3 the stack has rebonded well beyond the defect, and an atom over 5 Å away has moved by over 1 Å. Its energy and levels include that rearrangement. Bare: In HSE06 the far atoms' potential fits the model of charge +3 poorly, so its correction is less sure. With the passivant: In HSE06's charge +5 and +4 a neighbouring O has moved into the vacant site and left its own, which makes another defect. So a level between such a charge and another joins two different defects. With the passivant: In HSE06 these atoms have left their sites in the clean stack, by up to 2.9 Å: in charge +5 and +4, O219. The energies and levels of such a charge include that rearrangement. With the passivant: In HSE06 the far atoms' potential fits the model of charge +5 poorly, so its correction is less sure. ", "HSE06": 2.0, "HISS": 2.49, "TASK": 1.2, "r²SCAN": 0.85}, {"member": "F", "note": "In HSE06 these two charges are never the lowest together. ", "HSE06": 3.22, "HISS": 3.76, "TASK": 3.02, "r²SCAN": 2.58}, {"member": "H", "note": "In HSE06 these two charges are never the lowest together. In HSE06's charge +4 the passivant has left the vacancy's neighbours, and bonds only to O219. That charge's energies and levels are those of the open vacancy with the passivant beside it. In HSE06's charge +3 the passivant has left the vacancy's neighbours, and bonds only to O219. That charge's energies and levels are those of the open vacancy with the passivant beside it. In HSE06's charge +2 the passivant has left the vacancy's neighbours, and bonds only to O219. That charge's energies and levels are those of the open vacancy with the passivant beside it. In HSE06's charge +1 the passivant has left the vacancy's neighbours, and bonds only to O219. That charge's energies and levels are those of the open vacancy with the passivant beside it. This site's other passivants may count from the higher form, so their energies needn't compare with these. ", "HSE06": 3.24, "HISS": 3.71, "TASK": 2.83, "r²SCAN": 2.56}], "agreement": {"margin": 0.05, "HISS against HSE06": {"on_each_member's_sign": {"agree": 3, "disagree": 0}, "on_each_pair's_order": {"agree": 2, "disagree": 0, "too_close_to_tell": 1}, "mean_difference": 0.5, "mean_absolute_difference_as_percent_of_the_mean_size": 17.7, "mean_absolute_difference_in_changes_between_members_as_percent_of_their_mean_size": 5.6}, "TASK against HSE06": {"on_each_member's_sign": {"agree": 3, "disagree": 0}, "on_each_pair's_order": {"agree": 2, "disagree": 0, "too_close_to_tell": 1}, "mean_difference": -0.47, "mean_absolute_difference_as_percent_of_the_mean_size": 16.7, "mean_absolute_difference_in_changes_between_members_as_percent_of_their_mean_size": 48.4}, "r²SCAN against HSE06": {"on_each_member's_sign": {"agree": 3, "disagree": 0}, "on_each_pair's_order": {"agree": 2, "disagree": 0, "too_close_to_tell": 1}, "mean_difference": -0.823, "mean_absolute_difference_as_percent_of_the_mean_size": 29.2, "mean_absolute_difference_in_changes_between_members_as_percent_of_their_mean_size": 41.1}}}, {"quantity": "the level +1/0 with the passivant, in eV over the valence edge of GaN", "methods_and_checks": ["Plane-wave PAW DFT, with waves that fade out about a cutoff of 510 eV and end at 561, the one k-point (¼, ¼, ¼) and 0.01 eV of Gaussian smearing. The meta-GGA r²SCAN and the screened hybrid HSE06 each relaxed all the atoms, at a fixed lattice. The learned potential PET-MAD proposed the forms. Each defect is in its lowest held charge, and a group such as OH is whole unless a note says otherwise. A layer's band edges are calculated apart, in the same functional on a k-mesh, and lined up by the potential at its inner atoms. They are the bulk material's, and lack a thin layer's confinement, though a monolayer's are those of the lone sheet. A crystal's have r²SCAN's shift from spin–orbit coupling, which nothing else has, and a glass's lie in the tails of its bands. Against 10 measured activation energies of H₂'s reaction with dangling bonds and of the H's loss, with zero-point terms, HSE06 was 0.35 eV off on average (16% of their size). That missed our marks, but beat predicting no change between like cases. The others' mean misses were: HISS 0.36 eV (17%), r²SCAN 0.39 eV (18%). At the Si and Ge of a channel, its barriers counted from H₂ in the gas were on average 0.33 eV too low (21%), and its energies to free an H atom 0.48 eV too high (18%). Some of the measured barriers count from H₂ dissolved in the oxide, which could move that first error by 0.1 eV (6%) either way. Those are all in Si, SiGe, SiC or SiO₂, and no other material's, passivant's or step's energy was checked. r²SCAN's anharmonic X–H stretches were on average 2.6% from 12 measured ones, some of them on free surfaces. That failed our check, as it did no better between like cases than predicting no change. Against 10 measured levels of dangling bonds at Si and SiC under SiO₂, HSE06 was 0.58 eV off on average (28% of the gap). That failed our check, as it did no better between like cases than predicting no change. On Si its +1/0 levels were on average 0.31 eV too low (28%), and its 0/−1 levels 0.13 eV too high (12%). On SiC those of a C adatom over a second-layer C, which may not be the measured centre, were 2.01 eV too high (62%). On the hollow site, which was tried afterwards, its +1/0 level was 0.43 eV too low (13%), and its 0/−1 level 0.92 eV too high (28%). Against 46 measured levels of main-group defects in bulk crystals, placed in the middle of such stacks' channels, HSE06 gave a value for 43, and was 0.13 eV off on average (7% of the gap). That missed our marks, but beat predicting no change between like cases. Against 24 measured levels of transition metals placed likewise, HSE06 was 0.18 eV off on average (13% of the gap). That passed our check. Against 9 measured levels in insulators, which are less surely assigned, HSE06 gave a value for 7, and was 0.54 eV off on average (8% of the insulator's calculated gap), mostly too low. That missed our marks, but beat predicting no change between like cases. Against 36 measured valence offsets at insulators, HSE06 was 0.73 eV off on average (36% of their size), mostly too low. That missed our marks, but beat predicting no change between like cases. HSE06's isotropic hyperfine couplings were a median of 22% from 9 measured ones. That missed our marks, but beat predicting no change between like cases. For Al₂O₃ on GaN(0001), the HSE06 barrier for holes from GaN into amorphous Al₂O₃, at its (0001) face, is 0.65 eV (60%) under the median of 5 laboratories' measurements, which span 1.4 eV. For Al₂O₃ on GaN(0001), the HSE06 barrier for holes from GaN into amorphous Al₂O₃, at its (000-1) face, is 0.56 eV (28%) under one laboratory's measurement. For Al₂O₃ on GaN(0001), the HSE06 barrier for electrons from GaN into amorphous Al₂O₃, at its (0001) face, is 0.40 eV (18%) under one laboratory's measurement. On Al₂O₃ on GaN(0001): The disorder of so small a cell leaves a built-in field of about 0.9 V/nm in the film, in HSE06, which shifts its levels with depth. The Al₂O₃ has partly ordered, following the crystal, with its O in five planes, so it is no true glass, though its band edges are taken as the glass's."], "members": [{"member": "2 H", "note": "In HSE06 these two charges are never the lowest together. In HSE06's charge +5 the passivant has left the vacancy's neighbours, and bonds only to O285 and N10. The stack's own O285 lies within 1.2 Å of the vacant site, so that charge's energies and levels aren't those of an open vacancy. In HSE06's charge +4 the passivant has left the vacancy's neighbours, and bonds only to O285 and N10. The stack's own O285 lies within 1.2 Å of the vacant site, so that charge's energies and levels aren't those of an open vacancy. This site's other passivants may count from the higher form, so their energies needn't compare with these. Bare: In HSE06's charge +3 a neighbouring O has moved into the vacant site and left its own, which makes another defect. So a level between such a charge and another joins two different defects. Bare: In HSE06 these atoms have left their sites in the clean stack, by up to 2.8 Å: in charge +3, O219. The energies and levels of such a charge include that rearrangement. Bare: In HSE06's charge +3 the stack has rebonded well beyond the defect, and an atom over 5 Å away has moved by over 1 Å. Its energy and levels include that rearrangement. Bare: In HSE06 the far atoms' potential fits the model of charge +3 poorly, so its correction is less sure. With the passivant: In HSE06's charge +5 and +4 a neighbouring O has moved into the vacant site and left its own, which makes another defect. So a level between such a charge and another joins two different defects. With the passivant: In HSE06 these atoms have left their sites in the clean stack, by up to 2.9 Å: in charge +5 and +4, O219. The energies and levels of such a charge include that rearrangement. With the passivant: In HSE06 the far atoms' potential fits the model of charge +5 poorly, so its correction is less sure. ", "HSE06": 3.51, "HISS": 4.03, "TASK": 3.21, "r²SCAN": 2.86}, {"member": "F", "note": "In HSE06 these two charges are never the lowest together. ", "HSE06": 2.23, "HISS": 2.66, "TASK": 1.86, "r²SCAN": 1.66}, {"member": "H", "note": "In HSE06 these two charges are never the lowest together. In HSE06's charge +4 the passivant has left the vacancy's neighbours, and bonds only to O219. That charge's energies and levels are those of the open vacancy with the passivant beside it. In HSE06's charge +3 the passivant has left the vacancy's neighbours, and bonds only to O219. That charge's energies and levels are those of the open vacancy with the passivant beside it. In HSE06's charge +2 the passivant has left the vacancy's neighbours, and bonds only to O219. That charge's energies and levels are those of the open vacancy with the passivant beside it. In HSE06's charge +1 the passivant has left the vacancy's neighbours, and bonds only to O219. That charge's energies and levels are those of the open vacancy with the passivant beside it. This site's other passivants may count from the higher form, so their energies needn't compare with these. ", "HSE06": 2.58, "HISS": 2.91, "TASK": 1.83, "r²SCAN": 1.91}], "agreement": {"margin": 0.05, "HISS against HSE06": {"on_each_member's_sign": {"agree": 3, "disagree": 0}, "on_each_pair's_order": {"agree": 3, "disagree": 0}, "mean_difference": 0.427, "mean_absolute_difference_as_percent_of_the_mean_size": 15.4, "mean_absolute_difference_in_changes_between_members_as_percent_of_their_mean_size": 14.8}, "TASK against HSE06": {"on_each_member's_sign": {"agree": 3, "disagree": 0}, "on_each_pair's_order": {"agree": 2, "disagree": 0, "too_close_to_tell": 1}, "mean_difference": -0.473, "mean_absolute_difference_as_percent_of_the_mean_size": 17.1, "mean_absolute_difference_in_changes_between_members_as_percent_of_their_mean_size": 35.2}, "r²SCAN against HSE06": {"on_each_member's_sign": {"agree": 3, "disagree": 0}, "on_each_pair's_order": {"agree": 3, "disagree": 0}, "mean_difference": -0.63, "mean_absolute_difference_as_percent_of_the_mean_size": 22.7, "mean_absolute_difference_in_changes_between_members_as_percent_of_their_mean_size": 7.8}}}, {"quantity": "the level +1/−1 with the passivant, in eV over the valence edge of GaN", "methods_and_checks": ["Plane-wave PAW DFT, with waves that fade out about a cutoff of 510 eV and end at 561, the one k-point (¼, ¼, ¼) and 0.01 eV of Gaussian smearing. The meta-GGA r²SCAN and the screened hybrid HSE06 each relaxed all the atoms, at a fixed lattice. The learned potential PET-MAD proposed the forms. Each defect is in its lowest held charge, and a group such as OH is whole unless a note says otherwise. A layer's band edges are calculated apart, in the same functional on a k-mesh, and lined up by the potential at its inner atoms. They are the bulk material's, and lack a thin layer's confinement, though a monolayer's are those of the lone sheet. A crystal's have r²SCAN's shift from spin–orbit coupling, which nothing else has, and a glass's lie in the tails of its bands. Against 10 measured activation energies of H₂'s reaction with dangling bonds and of the H's loss, with zero-point terms, HSE06 was 0.35 eV off on average (16% of their size). That missed our marks, but beat predicting no change between like cases. The others' mean misses were: HISS 0.36 eV (17%), r²SCAN 0.39 eV (18%). At the Si and Ge of a channel, its barriers counted from H₂ in the gas were on average 0.33 eV too low (21%), and its energies to free an H atom 0.48 eV too high (18%). Some of the measured barriers count from H₂ dissolved in the oxide, which could move that first error by 0.1 eV (6%) either way. Those are all in Si, SiGe, SiC or SiO₂, and no other material's, passivant's or step's energy was checked. r²SCAN's anharmonic X–H stretches were on average 2.6% from 12 measured ones, some of them on free surfaces. That failed our check, as it did no better between like cases than predicting no change. Against 10 measured levels of dangling bonds at Si and SiC under SiO₂, HSE06 was 0.58 eV off on average (28% of the gap). That failed our check, as it did no better between like cases than predicting no change. On Si its +1/0 levels were on average 0.31 eV too low (28%), and its 0/−1 levels 0.13 eV too high (12%). On SiC those of a C adatom over a second-layer C, which may not be the measured centre, were 2.01 eV too high (62%). On the hollow site, which was tried afterwards, its +1/0 level was 0.43 eV too low (13%), and its 0/−1 level 0.92 eV too high (28%). Against 46 measured levels of main-group defects in bulk crystals, placed in the middle of such stacks' channels, HSE06 gave a value for 43, and was 0.13 eV off on average (7% of the gap). That missed our marks, but beat predicting no change between like cases. Against 24 measured levels of transition metals placed likewise, HSE06 was 0.18 eV off on average (13% of the gap). That passed our check. Against 9 measured levels in insulators, which are less surely assigned, HSE06 gave a value for 7, and was 0.54 eV off on average (8% of the insulator's calculated gap), mostly too low. That missed our marks, but beat predicting no change between like cases. Against 36 measured valence offsets at insulators, HSE06 was 0.73 eV off on average (36% of their size), mostly too low. That missed our marks, but beat predicting no change between like cases. HSE06's isotropic hyperfine couplings were a median of 22% from 9 measured ones. That missed our marks, but beat predicting no change between like cases. For Al₂O₃ on GaN(0001), the HSE06 barrier for holes from GaN into amorphous Al₂O₃, at its (0001) face, is 0.65 eV (60%) under the median of 5 laboratories' measurements, which span 1.4 eV. For Al₂O₃ on GaN(0001), the HSE06 barrier for holes from GaN into amorphous Al₂O₃, at its (000-1) face, is 0.56 eV (28%) under one laboratory's measurement. For Al₂O₃ on GaN(0001), the HSE06 barrier for electrons from GaN into amorphous Al₂O₃, at its (0001) face, is 0.40 eV (18%) under one laboratory's measurement. On Al₂O₃ on GaN(0001): The disorder of so small a cell leaves a built-in field of about 0.9 V/nm in the film, in HSE06, which shifts its levels with depth. The Al₂O₃ has partly ordered, following the crystal, with its O in five planes, so it is no true glass, though its band edges are taken as the glass's."], "members": [{"member": "2 H", "note": "In HSE06's charge +5 the passivant has left the vacancy's neighbours, and bonds only to O285 and N10. The stack's own O285 lies within 1.2 Å of the vacant site, so that charge's energies and levels aren't those of an open vacancy. In HSE06's charge +4 the passivant has left the vacancy's neighbours, and bonds only to O285 and N10. The stack's own O285 lies within 1.2 Å of the vacant site, so that charge's energies and levels aren't those of an open vacancy. This site's other passivants may count from the higher form, so their energies needn't compare with these. Bare: In HSE06's charge +3 a neighbouring O has moved into the vacant site and left its own, which makes another defect. So a level between such a charge and another joins two different defects. Bare: In HSE06 these atoms have left their sites in the clean stack, by up to 2.8 Å: in charge +3, O219. The energies and levels of such a charge include that rearrangement. Bare: In HSE06's charge +3 the stack has rebonded well beyond the defect, and an atom over 5 Å away has moved by over 1 Å. Its energy and levels include that rearrangement. Bare: In HSE06 the far atoms' potential fits the model of charge +3 poorly, so its correction is less sure. With the passivant: In HSE06's charge +5 and +4 a neighbouring O has moved into the vacant site and left its own, which makes another defect. So a level between such a charge and another joins two different defects. With the passivant: In HSE06 these atoms have left their sites in the clean stack, by up to 2.9 Å: in charge +5 and +4, O219. The energies and levels of such a charge include that rearrangement. With the passivant: In HSE06 the far atoms' potential fits the model of charge +5 poorly, so its correction is less sure. ", "HSE06": 3.3, "HISS": 3.83, "TASK": 2.92, "r²SCAN": 2.71}, {"member": "O", "HSE06": 3.95, "HISS": 4.51, "TASK": 3.67}], "agreement": {"margin": 0.05, "HISS against HSE06": {"on_each_member's_sign": {"agree": 2, "disagree": 0}, "on_each_pair's_order": {"agree": 1, "disagree": 0}, "mean_difference": 0.545, "mean_absolute_difference_as_percent_of_the_mean_size": 15.0, "mean_absolute_difference_in_changes_between_members_as_percent_of_their_mean_size": 4.6}, "TASK against HSE06": {"on_each_member's_sign": {"agree": 2, "disagree": 0}, "on_each_pair's_order": {"agree": 1, "disagree": 0}, "mean_difference": -0.33, "mean_absolute_difference_as_percent_of_the_mean_size": 9.1, "mean_absolute_difference_in_changes_between_members_as_percent_of_their_mean_size": 15.4}}}, {"quantity": "the level +2/0 with the passivant, in eV over the valence edge of GaN", "methods_and_checks": ["Plane-wave PAW DFT, with waves that fade out about a cutoff of 510 eV and end at 561, the one k-point (¼, ¼, ¼) and 0.01 eV of Gaussian smearing. The meta-GGA r²SCAN and the screened hybrid HSE06 each relaxed all the atoms, at a fixed lattice. The learned potential PET-MAD proposed the forms. Each defect is in its lowest held charge, and a group such as OH is whole unless a note says otherwise. A layer's band edges are calculated apart, in the same functional on a k-mesh, and lined up by the potential at its inner atoms. They are the bulk material's, and lack a thin layer's confinement, though a monolayer's are those of the lone sheet. A crystal's have r²SCAN's shift from spin–orbit coupling, which nothing else has, and a glass's lie in the tails of its bands. Against 10 measured activation energies of H₂'s reaction with dangling bonds and of the H's loss, with zero-point terms, HSE06 was 0.35 eV off on average (16% of their size). That missed our marks, but beat predicting no change between like cases. The others' mean misses were: HISS 0.36 eV (17%), r²SCAN 0.39 eV (18%). At the Si and Ge of a channel, its barriers counted from H₂ in the gas were on average 0.33 eV too low (21%), and its energies to free an H atom 0.48 eV too high (18%). Some of the measured barriers count from H₂ dissolved in the oxide, which could move that first error by 0.1 eV (6%) either way. Those are all in Si, SiGe, SiC or SiO₂, and no other material's, passivant's or step's energy was checked. r²SCAN's anharmonic X–H stretches were on average 2.6% from 12 measured ones, some of them on free surfaces. That failed our check, as it did no better between like cases than predicting no change. Against 10 measured levels of dangling bonds at Si and SiC under SiO₂, HSE06 was 0.58 eV off on average (28% of the gap). That failed our check, as it did no better between like cases than predicting no change. On Si its +1/0 levels were on average 0.31 eV too low (28%), and its 0/−1 levels 0.13 eV too high (12%). On SiC those of a C adatom over a second-layer C, which may not be the measured centre, were 2.01 eV too high (62%). On the hollow site, which was tried afterwards, its +1/0 level was 0.43 eV too low (13%), and its 0/−1 level 0.92 eV too high (28%). Against 46 measured levels of main-group defects in bulk crystals, placed in the middle of such stacks' channels, HSE06 gave a value for 43, and was 0.13 eV off on average (7% of the gap). That missed our marks, but beat predicting no change between like cases. Against 24 measured levels of transition metals placed likewise, HSE06 was 0.18 eV off on average (13% of the gap). That passed our check. Against 9 measured levels in insulators, which are less surely assigned, HSE06 gave a value for 7, and was 0.54 eV off on average (8% of the insulator's calculated gap), mostly too low. That missed our marks, but beat predicting no change between like cases. Against 36 measured valence offsets at insulators, HSE06 was 0.73 eV off on average (36% of their size), mostly too low. That missed our marks, but beat predicting no change between like cases. HSE06's isotropic hyperfine couplings were a median of 22% from 9 measured ones. That missed our marks, but beat predicting no change between like cases. For Al₂O₃ on GaN(0001), the HSE06 barrier for holes from GaN into amorphous Al₂O₃, at its (0001) face, is 0.65 eV (60%) under the median of 5 laboratories' measurements, which span 1.4 eV. For Al₂O₃ on GaN(0001), the HSE06 barrier for holes from GaN into amorphous Al₂O₃, at its (000-1) face, is 0.56 eV (28%) under one laboratory's measurement. For Al₂O₃ on GaN(0001), the HSE06 barrier for electrons from GaN into amorphous Al₂O₃, at its (0001) face, is 0.40 eV (18%) under one laboratory's measurement. On Al₂O₃ on GaN(0001): The disorder of so small a cell leaves a built-in field of about 0.9 V/nm in the film, in HSE06, which shifts its levels with depth. The Al₂O₃ has partly ordered, following the crystal, with its O in five planes, so it is no true glass, though its band edges are taken as the glass's."], "members": [{"member": "F", "HSE06": 2.72, "HISS": 3.21, "TASK": 2.44, "r²SCAN": 2.12}, {"member": "H", "note": "In HSE06's charge +4 the passivant has left the vacancy's neighbours, and bonds only to O219. That charge's energies and levels are those of the open vacancy with the passivant beside it. In HSE06's charge +3 the passivant has left the vacancy's neighbours, and bonds only to O219. That charge's energies and levels are those of the open vacancy with the passivant beside it. In HSE06's charge +2 the passivant has left the vacancy's neighbours, and bonds only to O219. That charge's energies and levels are those of the open vacancy with the passivant beside it. In HSE06's charge +1 the passivant has left the vacancy's neighbours, and bonds only to O219. That charge's energies and levels are those of the open vacancy with the passivant beside it. This site's other passivants may count from the higher form, so their energies needn't compare with these. ", "HSE06": 2.91, "HISS": 3.31, "TASK": 2.33, "r²SCAN": 2.24}], "agreement": {"margin": 0.05, "HISS against HSE06": {"on_each_member's_sign": {"agree": 2, "disagree": 0}, "on_each_pair's_order": {"agree": 1, "disagree": 0}, "mean_difference": 0.445, "mean_absolute_difference_as_percent_of_the_mean_size": 15.8, "mean_absolute_difference_in_changes_between_members_as_percent_of_their_mean_size": 47.4}, "TASK against HSE06": {"on_each_member's_sign": {"agree": 2, "disagree": 0}, "on_each_pair's_order": {"agree": 0, "disagree": 1}, "mean_difference": -0.43, "mean_absolute_difference_as_percent_of_the_mean_size": 15.3, "mean_absolute_difference_in_changes_between_members_as_percent_of_their_mean_size": 157.9}, "r²SCAN against HSE06": {"on_each_member's_sign": {"agree": 2, "disagree": 0}, "on_each_pair's_order": {"agree": 1, "disagree": 0}, "mean_difference": -0.635, "mean_absolute_difference_as_percent_of_the_mean_size": 22.6, "mean_absolute_difference_in_changes_between_members_as_percent_of_their_mean_size": 36.8}}}]}